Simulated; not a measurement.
{"material": "amorphous SiO₂/largely crystalline HfO₂ with an oxide layer of 50% La and 50% Mo", "family": "dipole layers between amorphous silica and largely crystalline hafnia", "design": {"dopant": "La", "codopant": "Mo", "share": 50}, "added_cations_1e14_per_cm2": {"La": 3.63, "Mo": 3.63}, "method": "Learned potentials made this structure. NEP89 quenched the two films, and PET-MAD relaxed them, and then, with every mass set to 25 u, melted the middle of the stack at 5000 K, held it at 3200 K for 4.5 ps, cooled it to 1400 K in 9 ps and then to 100 K, and relaxed it. r²SCAN at 500 eV (PAW, Γ point, dipole correction) then relaxed it for up to 12 steps, towards 0.12 eV/Å. Atoms tagged 0 stayed where the potentials put them, and those tagged 2 moved as one body. The undoped stacks' and crystalline oxides' values were calculated beforehand in the DFT code, with the same PAW files. A threshold shift is the vacuum step of a blank, which is the same stack with a layer of HfO₂, less this stack's.", "check_against_measurements": "This method missed its check: for six elements, differences between mean shifts were 0.32 V off, where 0.25 was allowed and predicting no change gives 0.44. That supports a large change's direction, and not its size. The other quantities are unchecked. No measured shift was compared for Mo.", "limits": "There is no silicon channel, gate metal or fixed charge, and the layer was put at the interface by hand. The potentials have no explicit long-range electrostatics. PET-MAD's energies favour large dipoles more than r²SCAN's do, so it probably exaggerates differences between layers. The slab's free faces can set its gap. The melt's height is fixed by an assumed volume for each oxide, which the added thickness mostly repeats.", "note": "This is one small glass. Its step scatters from glass to glass by 0.6 to 1.2 V, depending on the layer, so only the mean of many is a prediction. A state's shares are as the DFT code divides it among the atoms, and another division would give other shares.", "zero_of_the_shifts": "The blank only adds HfO₂ to HfO₂, which should shift nothing, yet its vacuum step lies 0.26 ± 0.05 V from that of the stack with no layer, for an unknown cause. So the zero of these shifts is unsure by about that much, and those from the blank were mostly more negative than the measured ones.", "threshold_shift_of_all_cells_V": {"mean": -0.446, "standard_error": 0.066, "cells": 127, "mean_from_the_stack_with_no_layer": -0.179}, "r2SCAN": {"vacuum_step_hafnia_less_silica_eV": -1.803, "slab_gap_eV": 2.62, "highest_filled_state_shares": {"O": 0.94, "Si": 0.01, "Hf": 0.02, "La": 0.02, "Mo": 0.0}, "lowest_empty_state_shares": {"O": 0.38, "Si": 0.0, "Hf": 0.02, "La": 0.03, "Mo": 0.58}, "threshold_shift_V": 0.027, "largest_force_left_eV_per_angstrom": 0.105, "dopants": {"La": {"effective_coordination_number": 5.78, "oxygen_bond_angstrom": 2.422, "share_of_its_oxygens_on_Si": 0.26, "share_of_its_oxygens_on_Hf": 0.65}, "Mo": {"effective_coordination_number": 4.18, "oxygen_bond_angstrom": 1.802, "share_of_its_oxygens_on_Si": 0.06, "share_of_its_oxygens_on_Hf": 0.5}}, "Si_O_Si_bridges": 43, "oxygens_on_one_Si": 10, "O_O_bonds": 0}, "structure_from_the_learned_potentials": {"cell_angstrom": [10.5, 10.5, 31.0], "elements": "O O Si O Si Si Si O O O O Si O O O O O O O Si O Si O Si O Si Si O O Si O Si O O O O O Si O O Si O Si Si O O Si O O O O Si Si O O O Si O Si O O O O O O O O Si O Si Si O O O O O Hf O O Hf Hf Hf O O Hf O O O O O Hf O O Hf Hf Hf Hf O O O O O Hf O Hf O O O Hf O O O O O O O Hf Hf Hf Hf Hf O Hf Hf O O O O O O Hf O O Hf O O O Hf O O Hf O O O La La O O Mo La O Mo Mo O O O O Mo O La O O O O O O O O O O", "tags": "10101110010010010110101010010010010000111011101000000100111001110110001011212111111121122221121212111121122121122222111111212111111121111221111111111111111111111111111111", "positions_angstrom": [[3.606, 1.57, 10.41], [4.858, 1.587, 7.931], [4.787, 6.603, 9.814], [4.294, 5.002, 7.009], [0.141, 3.052, 11.954], [2.923, 1.755, 11.9], [2.69, 6.917, 14.443], [9.667, 4.363, 6.414], [8.791, 8.791, 8.557], [1.334, 2.019, 11.667], [9.619, 6.216, 8.077], [8.195, 3.984, 7.034], [5.882, 5.082, 12.692], [8.882, 0.385, 5.462], [7.023, 5.058, 6.678], [10.06, 3.694, 10.59], [2.601, 3.229, 6.198], [3.08, 0.335, 12.649], [7.606, 2.942, 11.025], [2.325, 1.642, 6.298], [9.587, 4.754, 14.981], [7.65, 1.052, 6.308], [3.419, 2.926, 12.973], [9.894, 7.629, 8.813], [10.105, 9.819, 12.444], [5.708, 5.776, 7.266], [1.197, 8.036, 6.538], [1.2, 6.288, 14.438], [0.794, 8.129, 8.135], [0.125, 5.529, 6.983], [5.266, 7.333, 11.222], [8.999, 10.402, 8.563], [2.305, 1.253, 7.902], [3.643, 6.272, 13.297], [0.942, 1.291, 5.556], [7.701, 0.554, 7.86], [5.988, 5.991, 8.854], [3.509, 1.893, 8.808], [7.606, 0.348, 12.152], [8.198, 8.281, 11.501], [4.711, 5.999, 12.109], [0.524, 9.231, 5.685], [8.788, 9.825, 11.56], [3.545, 3.059, 14.652], [0.651, 4.213, 12.94], [8.339, 3.732, 8.631], [0.005, 5.415, 13.818], [3.242, 3.494, 8.818], [4.696, 9.592, 7.374], [5.389, 7.23, 6.604], [7.774, 2.646, 6.255], [4.857, 0.524, 6.673], [4.173, 8.086, 7.282], [8.224, 5.578, 10.716], [3.883, 7.493, 8.776], [3.593, 0.827, 5.689], [8.511, 4.042, 10.209], [4.295, 3.272, 17.896], [9.015, 6.853, 11.396], [1.544, 5.079, 7.643], [6.196, 0.616, 5.775], [9.46, 2.202, 12.699], [7.453, 6.076, 14.585], [10.192, 7.286, 10.359], [0.556, 6.672, 5.917], [9.124, 0.153, 10.154], [4.02, 5.43, 10.697], [10.387, 0.167, 6.042], [2.803, 8.039, 6.421], [2.924, 4.26, 7.413], [7.889, 1.964, 12.305], [10.269, 0.291, 7.653], [4.99, 2.778, 22.135], [8.5, 0.936, 22.731], [6.087, 4.538, 23.714], [7.278, 9.993, 20.989], [1.812, 6.285, 24.691], [5.062, 6.329, 22.189], [4.602, 6.022, 18.174], [1.367, 6.102, 20.626], [6.647, 4.217, 14.319], [8.757, 1.06, 20.606], [8.531, 4.542, 22.735], [8.413, 8.006, 22.666], [9.498, 1.036, 24.469], [5.079, 1.06, 19.386], [3.65, 4.753, 20.816], [6.086, 1.038, 23.721], [8.284, 2.786, 24.815], [3.142, 8.036, 24.652], [6.975, 6.291, 23.096], [3.307, 6.593, 15.977], [4.902, 3.887, 15.025], [1.813, 9.782, 24.694], [4.048, 8.041, 22.833], [6.976, 2.787, 23.096], [1.241, 2.496, 21.058], [8.282, 6.28, 24.811], [6.113, 7.75, 19.834], [9.936, 2.646, 20.098], [2.6, 6.322, 22.766], [2.009, 5.765, 18.817], [9.499, 4.537, 24.456], [0.765, 8.049, 20.911], [1.78, 9.713, 20.912], [3.138, 1.034, 24.642], [0.061, 2.778, 23.752], [6.133, 1.518, 16.763], [6.976, 9.788, 23.099], [9.902, 6.067, 20.043], [0.61, 4.409, 21.446], [8.281, 9.782, 24.822], [0.06, 6.284, 23.755], [0.06, 9.782, 23.764], [6.085, 8.038, 23.723], [0.773, 4.531, 25.528], [4.051, 4.571, 22.848], [4.067, 1.052, 22.881], [4.648, 7.842, 17.049], [8.987, 4.383, 20.676], [4.174, 2.755, 19.994], [9.093, 6.498, 17.208], [9.498, 8.036, 24.464], [5.371, 5.882, 20.097], [3.14, 4.538, 24.64], [0.309, 8.39, 17.452], [7.31, 5.851, 21.021], [2.612, 9.763, 22.865], [1.728, 10.314, 18.941], [9.245, 0.38, 16.837], [3.016, 4.84, 17.376], [5.059, 9.837, 22.202], [0.772, 1.036, 25.538], [6.657, 3.124, 18.031], [7.104, 9.99, 15.552], [2.575, 8.486, 14.164], [2.256, 2.825, 19.408], [1.812, 2.783, 24.689], [0.771, 8.031, 25.536], [0.368, 0.654, 21.335], [5.296, 9.571, 20.041], [1.258, 0.29, 16.423], [3.079, 1.093, 21.088], [2.559, 2.869, 22.815], [5.074, 10.335, 13.924], [3.563, 0.755, 17.307], [9.63, 6.347, 12.798], [6.946, 2.393, 13.536], [7.423, 7.81, 14.958], [1.127, 10.146, 13.959], [3.539, 8.434, 20.853], [0.287, 10.036, 17.782], [7.439, 0.273, 17.12], [7.466, 3.917, 16.307], [0.287, 4.301, 17.361], [3.696, 1.501, 15.096], [5.874, 3.983, 19.689], [9.218, 4.832, 16.92], [4.395, 9.46, 15.89], [8.581, 7.931, 20.12], [6.922, 9.591, 18.288], [9.579, 10.083, 19.282], [9.044, 8.384, 14.856], [8.289, 4.309, 18.616], [6.542, 7.594, 16.583], [7.631, 2.723, 21.201], [4.16, 9.161, 18.425], [7.771, 1.595, 18.701], [2.487, 3.811, 15.636], [6.315, 8.35, 13.69]]}, "structure_after_r2SCAN": {"cell_angstrom": [10.5, 10.5, 31.0], "elements": "O O Si O Si Si Si O O O O Si O O O O O O O Si O Si O Si O Si Si O O Si O Si O O O O O Si O O Si O Si Si O O Si O O O O Si Si O O O Si O Si O O O O O O O O Si O Si Si O O O O O Hf O O Hf Hf Hf O O Hf O O O O O Hf O O Hf Hf Hf Hf O O O O O Hf O Hf O O O Hf O O O O O O O Hf Hf Hf Hf Hf O Hf Hf O O O O O O Hf O O Hf O O O Hf O O Hf O O O La La O O Mo La O Mo Mo O O O O Mo O La O O O O O O O O O O", "tags": "10101110010010010110101010010010010000111011101000000100111001110110001011212111111121122221121212111121122121122222111111212111111121111221111111111111111111111111111111", "positions_angstrom": [[3.649, 1.595, 10.399], [4.858, 1.587, 7.931], [4.781, 6.597, 9.8], [4.294, 5.002, 7.009], [0.172, 3.042, 11.898], [2.988, 1.848, 11.88], [2.607, 6.893, 14.355], [9.667, 4.363, 6.414], [8.791, 8.791, 8.557], [1.379, 2.011, 11.659], [9.619, 6.216, 8.077], [8.195, 3.984, 7.034], [5.913, 5.108, 12.588], [8.882, 0.385, 5.462], [7.023, 5.058, 6.678], [10.082, 3.672, 10.536], [2.601, 3.229, 6.198], [3.216, 0.461, 12.661], [7.625, 2.966, 11.024], [2.325, 1.642, 6.298], [9.466, 4.698, 14.818], [7.65, 1.052, 6.308], [3.456, 3.089, 12.879], [9.894, 7.629, 8.813], [10.113, 9.833, 12.38], [5.708, 5.776, 7.266], [1.197, 8.036, 6.538], [1.158, 6.184, 14.456], [0.794, 8.129, 8.135], [0.125, 5.529, 6.983], [5.239, 7.327, 11.204], [8.999, 10.402, 8.563], [2.305, 1.253, 7.902], [3.601, 6.218, 13.253], [0.942, 1.291, 5.556], [7.701, 0.554, 7.86], [5.988, 5.991, 8.854], [3.509, 1.893, 8.808], [7.61, 0.38, 12.141], [8.187, 8.299, 11.459], [4.683, 5.985, 12.068], [0.524, 9.231, 5.685], [8.782, 9.84, 11.533], [3.652, 3.264, 14.549], [0.664, 4.215, 12.867], [8.339, 3.732, 8.631], [-0.023, 5.388, 13.743], [3.242, 3.494, 8.818], [4.696, 9.592, 7.374], [5.389, 7.23, 6.604], [7.774, 2.646, 6.255], [4.857, 0.524, 6.673], [4.173, 8.086, 7.282], [8.247, 5.586, 10.691], [3.883, 7.493, 8.776], [3.593, 0.827, 5.689], [8.53, 4.052, 10.193], [4.397, 3.498, 17.738], [9.013, 6.877, 11.367], [1.544, 5.079, 7.643], [6.196, 0.616, 5.775], [9.498, 2.198, 12.661], [7.434, 6.246, 14.466], [10.207, 7.304, 10.353], [0.556, 6.672, 5.917], [9.105, 0.184, 10.141], [4.004, 5.416, 10.654], [10.387, 0.167, 6.042], [2.803, 8.039, 6.421], [2.924, 4.26, 7.413], [7.924, 1.991, 12.293], [10.269, 0.291, 7.653], [5.058, 3.102, 21.956], [8.562, 1.264, 22.542], [6.146, 4.868, 23.517], [7.36, 10.318, 20.822], [1.871, 6.614, 24.494], [5.111, 6.65, 22.015], [4.577, 6.262, 18.057], [1.385, 6.457, 20.478], [6.75, 4.349, 14.22], [8.855, 1.376, 20.42], [8.587, 4.864, 22.551], [8.47, 8.323, 22.476], [9.556, 1.366, 24.271], [5.202, 1.373, 19.235], [3.716, 5.049, 20.645], [6.144, 1.368, 23.524], [8.342, 3.116, 24.618], [3.201, 8.366, 24.455], [7.034, 6.62, 22.898], [3.253, 6.691, 15.885], [4.986, 4.127, 14.906], [1.871, 10.112, 24.497], [4.104, 8.367, 22.635], [7.035, 3.117, 22.899], [1.308, 2.856, 20.838], [8.34, 6.61, 24.614], [6.164, 8.042, 19.752], [10.011, 2.976, 19.904], [2.647, 6.655, 22.569], [2.023, 6.129, 18.7], [9.558, 4.866, 24.258], [0.787, 8.4, 20.767], [1.82, 10.047, 20.731], [3.197, 1.364, 24.444], [0.12, 3.108, 23.555], [6.221, 1.686, 16.636], [7.035, 10.118, 22.902], [9.94, 6.39, 19.849], [0.653, 4.738, 21.281], [8.34, 10.112, 24.624], [0.119, 6.614, 23.558], [0.118, 10.112, 23.567], [6.144, 8.368, 23.525], [0.831, 4.861, 25.331], [4.12, 4.886, 22.664], [4.122, 1.377, 22.682], [4.589, 8.045, 16.836], [9.047, 4.704, 20.5], [4.24, 3.061, 19.802], [9.104, 6.688, 16.86], [9.556, 8.366, 24.267], [5.413, 6.167, 19.912], [3.199, 4.868, 24.443], [0.329, 8.611, 17.382], [7.375, 6.141, 20.841], [2.673, 10.108, 22.674], [1.81, 10.622, 18.763], [9.35, 0.604, 16.647], [2.957, 5.005, 17.312], [5.119, 10.163, 22.013], [0.831, 1.366, 25.34], [6.687, 3.316, 17.902], [7.177, 10.128, 15.471], [2.389, 8.421, 14.006], [2.319, 3.246, 19.169], [1.87, 3.113, 24.492], [0.83, 8.36, 25.339], [0.445, 1.016, 21.17], [5.378, 9.869, 19.85], [1.357, 0.439, 16.234], [3.127, 1.457, 20.872], [2.618, 3.196, 22.623], [5.304, 10.628, 13.82], [3.637, 0.973, 17.119], [9.636, 6.369, 12.759], [6.982, 2.438, 13.522], [7.439, 7.974, 14.866], [1.199, 10.227, 13.823], [3.578, 8.801, 20.661], [0.36, 10.276, 17.619], [7.547, 0.473, 16.994], [7.475, 4.1, 16.219], [0.402, 4.617, 17.15], [3.913, 1.727, 14.977], [5.946, 4.275, 19.53], [9.258, 5.008, 16.779], [4.319, 9.616, 15.645], [8.625, 8.259, 19.939], [7.082, 9.806, 18.204], [9.69, 10.386, 19.141], [9.062, 8.523, 14.731], [8.364, 4.555, 18.448], [6.492, 7.786, 16.472], [7.703, 3.038, 21.014], [4.292, 9.423, 18.22], [7.896, 1.835, 18.525], [2.562, 3.918, 15.562], [6.359, 8.539, 13.594]]}, "run_times": ["melt and quench of 2 cells with the learned potential PET-MAD, 64 runs (170 atoms): 2,538 to 6,444 s each on 4 vCPUs (AMD EPYC, Intel Xeon).", "r²SCAN relaxation, 128 runs (170 atoms): 143 to 1,009 s each on 16 vCPUs (AMD EPYC, Intel Xeon).", "HSE06 single point, 4 runs (170 atoms): 505 to 1,265 s each on 16 vCPUs (AMD EPYC, Intel Xeon)."]}